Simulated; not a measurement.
{"formula": "La2MgTiO6", "space_group": "P2_1/c", "property": "relaxed structure and ground state", "method": {"name": "optB86b-vdW", "program": "VASP 6.6.1", "in_general": "The crystal is relaxed with density functional theory in VASP, a plane-wave PAW code, using optB86b-vdW, a nonlocal van der Waals functional, with spin. DFT starts from a learned potential's guess (PET-MAD or PET-OMat) where that lies near the starting structure, and from the starting structure too where the guess goes far. A few collinear magnetic orders are tried wherever a moment survives, and the relaxation keeps the starting symmetry unless such an order lowers it. All this is at 0 K, for perfectly ordered crystals, without zero-point energy, spin–orbit coupling or a Hubbard U. VASP gives the energies, forces and stresses, and our own optimiser moves the atoms and the cell, with the stress corrected for the finite cutoff."}, "structure": {"cell": {"a": 5.555, "b": 5.594, "c": 9.615, "beta": 125.2}, "sites": [["La", "4e", 0.256, 0.035, 0.7494], ["Mg", "2a", 0, 0, 0], ["Ti", "2d", 0.5, 0, 0.5], ["O", "4e", 0.1781, 0.0187, 0.2567], ["O", "4e", 0.2605, 0.7055, 0.0407], ["O", "4e", 0.3378, 0.2181, 0.0426]], "relaxed_in": "optB86b-vdW", "starting_structure": "a measured one from the Crystallography Open Database", "before_relaxation": {"space_group": "P2_1/c", "cell": {"a": 5.547, "b": 5.562, "c": 9.603, "beta": 125.24}, "sites": [["La", "4e", 0.2562, 0.0296, 0.7504], ["Mg", "2a", 0, 0, 0], ["Ti", "2d", 0.5, 0, 0.5], ["O", "4e", 0.1819, 0.0136, 0.2556], ["O", "4e", 0.2623, 0.7013, 0.0328], ["O", "4e", 0.3345, 0.2379, 0.0552]]}}, "values": {"volume_Å3_per_atom": 12.21, "density_g_per_cm3": 6.07, "formation_energy_eV_per_atom": -3.491, "band_gap_eV": 3.23, "least_direct_gap_eV": 3.23, "magnetic_order": "none"}, "measured": ["Measured at an unlisted temperature: a = 5.547 Å, b = 5.562 Å, c = 9.603 Å and β = 125.24° (Lee et al., Journal of Materials Science. Letters 19, 131, 2000; COD 1521493). The relaxed volume is 0.9% larger. In the measured cell, the relaxed fractional coordinates put every atom within 0.18 Å of its measured place."], "notes_on_the_results": {"notes": ["Relaxed La₂MgTiO₆: space group P2_1/c, 20 atoms in the primitive cell, 12.21 Å³ per atom, 6.07 g/cm³", "Neighbours: La has 10 O (8 at 2.40 to 2.78 and 2 at 3.13 to 3.19 Å) [2 more O at 3.34 to 3.35 Å]. Mg has 6 O (4 at 2.07 and 2 at 2.08 Å) [MgO₆ octahedron]. Ti has 6 O (4 at 1.96 and 2 at 1.97 Å) [TiO₆ octahedron]. O1 has 1 Ti at 1.96 Å, 1 Mg at 2.07 Å and 4 La (2 at 2.40 to 2.54 and 2 at 3.13 to 3.19 Å). O2 has 1 Ti at 1.96 Å, 1 Mg at 2.08 Å and 3 La (1 at 2.43, 1 at 2.67 and 1 at 2.77 Å). O3 has 1 Ti at 1.97 Å, 1 Mg at 2.07 Å and 3 La (1 at 2.43, 1 at 2.67 and 1 at 2.78 Å). The shortest La–Mg distance is 3.26 Å, La–Ti 3.26 Å, La–La 3.89 Å and Mg–Ti 3.93 Å.", "Formation energy: −3.491 eV per atom, from double hcp La (space group P6_3/mmc), hcp Mg (space group P6_3/mmc), ω-Ti (space group P6/mmm; optB86b-vdW puts this form 11 meV per atom lower than hcp Ti) and O₂ molecules.", "Magnetism: no moments survive from a start with parallel spins.", "Band gap (optB86b-vdW): 3.23 eV, direct, at Γ."]}, "run_times": {"this_calculation": ["VASP, optB86b-vdW single point, 2 runs (20 atoms): 3.0 min (24 k-points, spin-polarised, light settings) and 4.4 min (90 k-points) on 32 vCPUs (Intel Xeon).", "The learned potential PET-OMat, finite-difference Hessian to precondition DFT's relaxation (20 atoms): 9 s on 4 vCPUs (AMD EPYC).", "VASP, optB86b-vdW relaxation (20 atoms, 24 k-points, 3 steps): 4.5 min on 32 vCPUs (Intel Xeon).", "VASP, optB86b-vdW single point with band energies (20 atoms, 36 k-points, bands at 106 k-points): 10 min on 32 vCPUs (AMD EPYC).", "Together these used 12 vCPU-hours."]}}